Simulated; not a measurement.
{"step": "Si2H6* → SiH3SiH2* + H*", "face": "tetragonal MoSi₂(112)", "about": "Part of a network of reactions for the thermal atomic layer deposition of MoSi2 on itself. The slab was cut from the crystal at rev-vdW-DF2's lattice (a = 3.215, c = 7.867 Å), and is 8.3 Å thick, with its lowest 57% of atoms held and Si outermost. In rev-vdW-DF2 it had the lowest surface energy of 19 endings of 9 low-index faces that aren't polar, each in its smallest cell, at chemical potentials midway between those of the film's equilibria with its two neighbouring solids. In rev-vdW-DF2's tests of this slab with Cl, CO and an adatom, a finer k-mesh than the energies' moved an energy of adsorption by up to 0.02 eV (1.8%), a wider cell (where the site was the same) by 0.03 eV (2.3%), and more held layers by 0.09 eV (7.4%), where the percentages are of those energies' mean size. Its outer atoms shift off their symmetric places, in patterns that lie within 0.02 eV a cell of one another. The film is taken to be this form of the crystal, though it may grow in another, or be amorphous.", "method": "Plane-wave PAW DFT in our DFT code. rev-vdW-DF2 made the structures and vibrations, from starts that learned potentials proposed, and r²SCAN+rVV10, optB88-vdW and RPBE are single points on those structures. optB88-vdW is close kin to rev-vdW-DF2, so their agreement shows little, and RPBE has no dispersion, so it binds large fragments too weakly. A star marks what is adsorbed. Each fragment is alone in its cell on a clean face, where a film that grows is crowded and rough. Energies are electronic, with no zero-point energy unless they say so. The slab is Mo24Si60, with its lowest 48 atoms held, in a cell of 1.24 nm² by 25 Å, with a dipole correction. Its k-mesh is 2×2 shifted for structures and 3×3 for energies, which are extrapolated from a Gaussian smearing of 0.2 eV. Each energy had a search for lower electronic states. rev-vdW-DF2's also tested for a magnet, and the other methods have spin only where it found one. Wavenumbers are with the slab held still, so by the reduced mass the stretch of a bond to one of its atoms is too low, by up to about half where that atom is much the lighter. Reactants and products are each at their lowest found, and apart, from runs that aren't among those timed here. For a metal complex that any cycle doses, a whole silane, H2, O2, O3 and N2O, that is only among the forms in which it lands from the gas. Free molecules and solids were relaxed in rev-vdW-DF2 too, in cells and meshes of their own, and each method has one cutoff for them and the slab. Atoms count as bonded within 1.22 times the sum of their covalent radii plus 0.1 Å, and hollows of different stacking aren't told apart.", "search": "The learned potential PET-MAD began 18 scans and 40 guesses with the bonds half made, and refined the lowest, which it also tried at 24 other places. DFT tried 3 of the lowest paths, and a lower one may exist. Moves between sites and conformers are taken to be faster than the step. One calculator jumped between all these structures, which is the likely cause of any warning on its trajectory's energy.", "known_errors": ["Against 15 barriers of small molecules on Ru, Rh, Ir and NiAl, derived from measurements (three are those of functionals that match molecular beams, one of them RPBE), the mean absolute error was 0.41 eV (46% of the mean size) in rev-vdW-DF2, 0.50 (55%) in r²SCAN+rVV10, 0.35 (39%) in optB88-vdW and 0.16 (18%) in RPBE. On average rev-vdW-DF2 put the 7 from the gas 0.56 eV (77%) too low, the 5 splittings on the surface 0.29 eV (31%) too low and the 3 recombinations 0.28 eV (22%) too high. In rev-vdW-DF2, 29 differences between them of over 0.2 eV (0.87 on average) were 58% off, and 86% had the right sign. So rev-vdW-DF2 missed our pass mark (0.2 eV and 25%, with differences under 50% off and 85% right in sign). RPBE met it. Trends between faces are barely tested. No measured case had a halogen, a precursor or a large ligand, or was on Mo or a silicide.", "A random 162 steps were searched again on PET-MAD alone, about three times as hard and from another seed. In rev-vdW-DF2 its top was over 0.1 eV lower (about 14% of a typical barrier) in 24, and that much higher in 11. Only 10 of the lower ones were converged saddles that lead to the products, and those were at most 0.5 eV lower.", "As a test of the program alone, VASP made r²SCAN+rVV10 single points on the same structures for 1099 steps of smaller fragments without spin. Its barriers differed from our DFT code's by a mean 0.004 eV (0.6% of their mean size), and by at most 0.03."], "outcome": "The top is a saddle that was converged on DFT's forces, with a negative curvature along its mode. DFT relaxations from its two sides gave the structures before and after it. Those could stop at 0.05 eV/Å, so either may be a shelf and no true minimum.", "top_above_the_reactants_eV": {"rev-vdW-DF2": 0.42, "r²SCAN+rVV10": 0.43, "optB88-vdW": 0.5, "RPBE": 0.47, "range": "0.08 eV, 18% of their mean size (0.08 eV without RPBE)"}, "top_above_the_free_molecule_eV": {"rev-vdW-DF2": 0.03, "r²SCAN+rVV10": 0.05, "optB88-vdW": 0.03, "RPBE": 0.68, "range": "0.65 eV, 329% of their mean size (0.02 eV without RPBE)", "signs": "too near zero to tell"}, "reaction_energy_eV": {"rev-vdW-DF2": -1.16, "r²SCAN+rVV10": -1.33, "optB88-vdW": -1.14, "RPBE": -1.17, "range": "0.19 eV, 16% of their mean size (0.19 eV without RPBE)", "signs": "agree"}, "rates": {"about": "By transition-state theory, at kT/h over the highest in free energy of the top and the two sides, with no tunnelling, diffusion or count of equivalent paths. Where two fragments meet, a constant is per site, and is to be multiplied by both coverages. The adsorbate's atoms vibrate harmonically on a rigid slab, with imaginary modes and those under 50 cm⁻¹ raised to that, which understates the entropy of what is loosely bound.", "°C": [200, 300, 400], "forward": {"rev-vdW-DF2_zero_point_change_to_the_top_eV": -0.08, "rev-vdW-DF2_prefactor_over_the_top_at_300_°C_per_s": "6.9e+11", "log10_rate_constant_per_s": {"rev-vdW-DF2": [8.3, 8.9, 9.4], "r²SCAN+rVV10": [8.2, 8.8, 9.3], "optB88-vdW": [7.4, 8.2, 8.8], "RPBE": [7.7, 8.4, 9.0], "range": [0.9, 0.7, 0.6], "range_without_RPBE": [0.9, 0.7, 0.6]}}, "backward": {"rev-vdW-DF2_zero_point_change_to_the_top_eV": -0.07, "rev-vdW-DF2_prefactor_over_the_top_at_300_°C_per_s": "5.7e+12", "log10_rate_constant_per_s": {"rev-vdW-DF2": [-3.2, -0.4, 1.6], "r²SCAN+rVV10": [-5.2, -2.0, 0.2], "optB88-vdW": [-3.9, -1.0, 1.1], "RPBE": [-3.9, -1.0, 1.1], "range": [2.0, 1.6, 1.4], "range_without_RPBE": [2.0, 1.6, 1.4]}}, "from_the_gas": {"about": "Of an ideal gas that is trapped at every collision, and then either leaves or takes this step, on 15 sites a nm².", "collisions_per_site_and_s_at_10_Pa": [10000.0, 9300.0, 8600.0], "log10_chance_per_collision": {"rev-vdW-DF2": [-3.2, -3.1, -3.0], "r²SCAN+rVV10": [-3.4, -3.3, -3.1], "optB88-vdW": [-3.2, -3.1, -3.0], "RPBE": [-10.1, -8.8, -7.8], "range": [6.9, 5.7, 4.8], "range_without_RPBE": [0.2, 0.2, 0.1]}}}, "in_rev-vdW-DF2": {"apart": {"Si2H6*": "no bond to the slab", "H*": "H to 1 Si", "SiH3SiH2*": "Si to 1 Si"}, "along_the_path": {"before": {"eV_against_the_top_on_the_structures_mesh": -0.45, "parting_Si5–H8_Å": 1.5, "bonded": "no bond to the slab"}, "top": {"eV_against_the_top_on_the_structures_mesh": 0.0, "parting_Si5–H8_Å": 1.65, "bonded": "Si to 1 Si"}, "after": {"eV_against_the_top_on_the_structures_mesh": -0.95, "parting_Si5–H8_Å": 3.51, "bonded": "Si to 1 Si; H to 1 Si"}}, "at_the_top": {"bonds_to_the_slab_Å": {"Si5–Si(s)": [2.63]}, "own_bonds_Å": {"Si1–H2": 1.5, "Si1–H3": 1.5, "Si1–H4": 1.5, "Si1–Si5": 2.37, "Si5–H6": 1.5, "Si5–H7": 1.5, "Si5–H8": 1.65}, "bader_charge_e": -0.12, "bader_charges_e": {"Si1": 1.95, "H2": -0.65, "H3": -0.65, "H4": -0.64, "Si5": 1.63, "H6": -0.63, "H7": -0.62, "H8": -0.51}, "work_function_eV": {"clean": 4.58, "with_it": 4.53}, "largest_move_of_a_slab_atom_Å": 0.4, "wavenumbers_cm-1": "253i 39 50 78 99 166 322 373 385 410 500 582 757 806 819 852 900 909 1043 2075 2118 2127 2137 2146", "structure_Å": "Si1 0.00 0.00 3.10; H2 1.22 0.23 2.26; H3 -0.47 -1.41 2.91; H4 0.35 0.20 4.55; Si5 -1.72 1.49 2.45; H6 -1.19 2.88 2.62; H7 -2.84 1.22 3.42; H8 -2.71 1.72 1.16; Si(s) -1.23 0.58 0.03"}}, "notes": ["Si2H6* is taken as it lands from the gas, with no full bond from its Si to the slab. A form with one may be much lower, and may be the one in which it lands on another face.", "In RPBE the reactant lies above the free molecule at this structure, so that method's rates here mean little."], "run_times": ["a search for a fragment's poses with the learned potential PET-MAD (92 atoms): 175 s on 16 vCPUs (AMD EPYC).", "a search for a step's saddles with the learned potential PET-MAD (92 atoms): 1,143 s on 16 vCPUs (AMD EPYC).", "rev-vdW-DF2 search for a saddle and its ends in our DFT code, with the learned potential PET-MAD choosing the steps (92 atoms): 870 s on 16 vCPUs (AMD EPYC).", "rev-vdW-DF2 relaxation of a slab in our DFT code (84 atoms): 23 s on 16 vCPUs (AMD EPYC).", "rev-vdW-DF2 single point on a slab in our DFT code, with a search for lower electronic states, 3 runs (84 to 92 atoms): 16 to 187 s each on 16 vCPUs (AMD EPYC).", "r²SCAN+rVV10 single point on a slab in our DFT code, with a search for lower electronic states, 2 runs (84 to 92 atoms): 86 to 92 s each on 16 vCPUs (AMD EPYC).", "optB88-vdW single point on a slab in our DFT code, with a search for lower electronic states, 2 runs (84 to 92 atoms): 29 to 41 s each on 16 vCPUs (AMD EPYC).", "RPBE single point on a slab in our DFT code, with a search for lower electronic states, 2 runs (84 to 92 atoms): 24 to 41 s each on 16 vCPUs (AMD EPYC).", "rev-vdW-DF2 force constants of an adsorbate by finite differences in our DFT code, 2 runs (92 atoms): 191 to 215 s each on 16 vCPUs (AMD EPYC)."]}